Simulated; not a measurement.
{"formula": "K4Y3US8", "space_group": "R-3m", "property": "electric field gradients and quadrupole couplings", "method": {"name": "r²SCAN+rVV10", "program": "dft", "known_error": "In our tests on 74 crystals, none a known magnet or with a U, 83 quadrupole couplings lay typically 10% from the measured ones, but small ones can be far off, and in four salts with nearly degenerate d orbitals Fe's Mössbauer splittings were mostly 1.6 to 3 times too large."}, "notes": ["The gradients are for atoms at rest. Vzz is the tensor's principal value of largest size. A coupling is the size of eQVzz/h, for the isotope's tabulated quadrupole moment Q (Stone, IAEA, INDC(NDS)-0833, 2021). A site's number counts its element's sites in the structure's order.", "Spin–orbit coupling is left out, which can move the gradients at and beside U. In our tests it moved some heavy elements' by next to nothing, and Bi's in Bi₂Se₃ by over half.", "The gradients are those of the magnetic state, whose order, uneven filling of the orbitals or slight distortion can give a site a gradient or an asymmetry that the structure's symmetry forbids. Where it makes a site's atoms differ, the largest is given. An NQR line leaves out the hyperfine field of that order, which would split it.", "The remaining notes are on the crystal's structure and ground state.", "A partly filled 5f shell has several states in r²SCAN, and a calculation can end in one that is up to 0.1 eV per atom above the lowest, with another gap and another ranking of the magnetic orders.", "The ground state's moments on uranium are the spins alone, without the orbital moments that spin–orbit coupling brings. The real moments on uranium, and their order, may be quite different, or they may vanish.", "r²SCAN puts the filled 5f levels of uranium too high and the empty ones too low, so the real gap may be much wider than r²SCAN's.", "r²SCAN+rVV10 can choose the wrong magnetic order, or give one to a crystal that really has none."], "caution": "The crystal's structure or ground state is in some doubt; see the notes after the results.", "values": {"sites": {"K1": {"Vzz_1e21_V_per_m2": -1.9, "asymmetry": 0.0, "Vzz_axis": "along c", "isotope": "39K", "quadrupole_coupling_size_MHz": 2.78, "highest_NQR_line_MHz": 1.39}, "K2": {"Vzz_1e21_V_per_m2": -1.65, "asymmetry": 0.1, "Vzz_axis": "along c", "isotope": "39K", "quadrupole_coupling_size_MHz": 2.4, "highest_NQR_line_MHz": 1.2}, "Y": {"Vzz_1e21_V_per_m2": 1.96, "asymmetry": 0.28}, "U": {"Vzz_1e21_V_per_m2": null}, "S1": {"Vzz_1e21_V_per_m2": -0.41, "asymmetry": 0.01, "isotope": "33S", "quadrupole_coupling_size_MHz": 0.683, "highest_NQR_line_MHz": 0.342}, "S2": {"Vzz_1e21_V_per_m2": -1.31, "asymmetry": 0.24, "isotope": "33S", "quadrupole_coupling_size_MHz": 2.2, "highest_NQR_line_MHz": 1.11}}}, "structure": {"cell": {"a": 8.119, "c": 21.81}, "sites": [["K", "3a", 0, 0, 0], ["K", "9e", 0.5, 0, 0], ["Y", "9d", 0.5, 0, 0.5], ["U", "3b", 0, 0, 0.5], ["S", "6c", 0, 0, 0.2347], ["S", "18h", 0.1637, 0.8363, 0.0979]], "relaxed_in": "r²SCAN+rVV10", "starting_structure": "a calculated one from the Alexandria database"}, "ground_state": {"method": "r²SCAN+rVV10", "program": "dft", "energy_above_hull_meV_per_atom": 6, "magnetic_order": "antiferromagnetic"}, "notes_on_the_results": {"notes": ["In 10²¹ V/m², Vzz comes out as +7.9 (asymmetry 0.02) at U. That isn't given as a value, since the f shell may be partly filled, and this calculation can't be relied on for which of its orbitals are filled.", "The remaining notes are on the crystal's structure and ground state.", "The ground state's band edges weren't searched for again with spin–orbit coupling, so its gap with that may be too wide."]}, "run_times": {"this_property": ["r²SCAN+rVV10 single point with electric field gradients (32 atoms, 432 k-points, spin-polarised): 16 min on 16 vCPUs (Intel Xeon)."]}}